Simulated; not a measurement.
{"formula": "FeGe2O4", "space_group": "Imma", "property": "infrared spectrum", "method": {"name": "r²SCAN+U (U = 2.5 eV on Fe), from the harmonic vibrations at Γ and the Born charges, with those charges from Berry phases, and with the electronic permittivity in HSE06", "program": "dft", "known_error": "In our tests of r²SCAN on 200 measured infrared and Raman lines of 41 crystals, half of the frequencies were within 1.6% and nine in ten within 7%, soft ones worst, but no intensity was compared with a measurement; none of those tests was on a magnet."}, "notes": ["In our tests HSE06's electronic permittivity was 5% below the measured one in MnO, and 7 to 25% below PBEsol+U's in four oxides.", "By symmetry, the optical modes are 5Ag + 2B1g + 4B2g + 4B3g, seen in Raman spectra alone; 8B1u + 6B2u + 6B3u, seen in infrared spectra alone; and 4Au, seen in neither.", "Only a few kinds of bond are examined in naming a mode's motion, so it may also stretch others.", "The lines are at their harmonic, transverse frequencies, and a negative one is imaginary. Stability away from Γ wasn't calculated. Intensities are areas, averaged over directions and for a mole of the formula as it's written. A relative one has the largest as 100, and is null where symmetry forbids the line. Brackets give the direction of the field that is absorbed. Only the main shares of the kinetic energy are given.", "The remaining notes are on the crystal's structure and ground state.", "In our tests on oxides, the gap in r²SCAN with a U missed measured ones by 0.5 eV on average, and was about as often too wide as too narrow.", "r²SCAN+U can choose the wrong magnetic order, or give one to a crystal that really has none.", "With a U, an order of the d orbitals can distort a crystal far more than it really does."], "values": {"infrared_active_lines": 20, "strongest_line_cm-1": null, "as_calculated_for_the_unstable_structure": {"strongest_line_cm-1": 217, "its_intensity_km_per_mol": 2057, "total_intensity_km_per_mol": 6610, "highest_polar_longitudinal_frequency_cm-1": 688, "lines": [{"frequency_cm-1": -221, "symmetry": "Au", "relative_intensity": null, "raman_active": false, "kinetic_energy": "O 77%, Ge 23%"}, {"frequency_cm-1": -201, "symmetry": "B3u (∥ a)", "relative_intensity": 57, "raman_active": false, "kinetic_energy": "O 58%, Ge 42%"}, {"frequency_cm-1": -48, "symmetry": "B1u (∥ c)", "relative_intensity": 36, "raman_active": false, "kinetic_energy": "Ge 55%, O 42%"}, {"frequency_cm-1": 71, "symmetry": "B3u (∥ a)", "relative_intensity": 0, "raman_active": false, "kinetic_energy": "Ge 97%"}, {"frequency_cm-1": 84, "symmetry": "B3u (∥ a)", "relative_intensity": 9, "raman_active": false, "kinetic_energy": "Fe 69%, Ge 20%"}, {"frequency_cm-1": 90, "symmetry": "Au", "relative_intensity": null, "raman_active": false, "kinetic_energy": "Ge 83%, O 17%"}, {"frequency_cm-1": 104, "symmetry": "B2u (∥ b)", "relative_intensity": 10, "raman_active": false, "kinetic_energy": "Ge 78%"}, {"frequency_cm-1": 129, "symmetry": "B2g", "relative_intensity": null, "raman_active": true, "kinetic_energy": "Fe 100%"}, {"frequency_cm-1": 146, "symmetry": "B2u (∥ b)", "relative_intensity": 5, "raman_active": false, "kinetic_energy": "Fe 50%, Ge 38%"}, {"frequency_cm-1": 156, "symmetry": "B3g", "relative_intensity": null, "raman_active": true, "kinetic_energy": "Fe 97%"}, {"frequency_cm-1": 157, "symmetry": "Au", "relative_intensity": null, "raman_active": false, "kinetic_energy": "Ge 93%"}, {"frequency_cm-1": 160, "symmetry": "B1u (∥ c)", "relative_intensity": 2, "raman_active": false, "kinetic_energy": "Ge 84%"}, {"frequency_cm-1": 210, "symmetry": "B1u (∥ c)", "relative_intensity": 26, "raman_active": false, "kinetic_energy": "O 39%, Fe 37%, Ge 23%"}, {"frequency_cm-1": 212, "symmetry": "Ag", "relative_intensity": null, "raman_active": true, "kinetic_energy": "Fe 91%"}, {"frequency_cm-1": 217, "symmetry": "B2u (∥ b)", "relative_intensity": 100, "raman_active": false, "kinetic_energy": "O 61%, Ge 39%", "motion": "stretches Ge–O"}, {"frequency_cm-1": 253, "symmetry": "B3u (∥ a)", "relative_intensity": 2, "raman_active": false, "kinetic_energy": "O 49%, Ge 44%"}, {"frequency_cm-1": 260, "symmetry": "B1g", "relative_intensity": null, "raman_active": true, "kinetic_energy": "O 100%", "motion": "stretches Ge–O"}, {"frequency_cm-1": 272, "symmetry": "B2g", "relative_intensity": null, "raman_active": true, "kinetic_energy": "O 100%"}, {"frequency_cm-1": 285, "symmetry": "B1u (∥ c)", "relative_intensity": 0, "raman_active": false, "kinetic_energy": "Ge 55%, Fe 26%, O 19%"}, {"frequency_cm-1": 300, "symmetry": "B1g", "relative_intensity": null, "raman_active": true, "kinetic_energy": "O 100%"}, {"frequency_cm-1": 305, "symmetry": "B3u (∥ a)", "relative_intensity": 1, "raman_active": false, "kinetic_energy": "O 97%"}, {"frequency_cm-1": 311, "symmetry": "B2g", "relative_intensity": null, "raman_active": true, "kinetic_energy": "O 100%", "motion": "stretches Ge–O"}, {"frequency_cm-1": 315, "symmetry": "B2u (∥ b)", "relative_intensity": 0, "raman_active": false, "kinetic_energy": "Ge 64%, O 23%"}, {"frequency_cm-1": 334, "symmetry": "B3g", "relative_intensity": null, "raman_active": true, "kinetic_energy": "O 99%", "motion": "stretches Ge–O"}, {"frequency_cm-1": 355, "symmetry": "Ag", "relative_intensity": null, "raman_active": true, "kinetic_energy": "O 94%"}, {"frequency_cm-1": 367, "symmetry": "B2u (∥ b)", "relative_intensity": 0, "raman_active": false, "kinetic_energy": "O 88%", "motion": "stretches Ge–O"}, {"frequency_cm-1": 368, "symmetry": "B1u (∥ c)", "relative_intensity": 0, "raman_active": false, "kinetic_energy": "Ge 92%"}, {"frequency_cm-1": 388, "symmetry": "B3g", "relative_intensity": null, "raman_active": true, "kinetic_energy": "O 98%"}, {"frequency_cm-1": 406, "symmetry": "B3u (∥ a)", "relative_intensity": 29, "raman_active": false, "kinetic_energy": "O 57%, Ge 41%", "motion": "stretches Ge–O"}, {"frequency_cm-1": 418, "symmetry": "Au", "relative_intensity": null, "raman_active": false, "kinetic_energy": "O 99%", "motion": "stretches Ge–O"}, {"frequency_cm-1": 459, "symmetry": "B2g", "relative_intensity": null, "raman_active": true, "kinetic_energy": "O 100%"}, {"frequency_cm-1": 470, "symmetry": "B1u (∥ c)", "relative_intensity": 18, "raman_active": false, "kinetic_energy": "O 76%, Ge 23%"}, {"frequency_cm-1": 472, "symmetry": "Ag", "relative_intensity": null, "raman_active": true, "kinetic_energy": "O 98%", "motion": "stretches Ge–O"}, {"frequency_cm-1": 519, "symmetry": "B1u (∥ c)", "relative_intensity": 4, "raman_active": false, "kinetic_energy": "O 95%", "motion": "stretches Ge–O"}, {"frequency_cm-1": 543, "symmetry": "Ag", "relative_intensity": null, "raman_active": true, "kinetic_energy": "O 100%"}, {"frequency_cm-1": 552, "symmetry": "B2u (∥ b)", "relative_intensity": 2, "raman_active": false, "kinetic_energy": "O 83%, Ge 17%", "motion": "stretches Ge–O"}, {"frequency_cm-1": 590, "symmetry": "B3g", "relative_intensity": null, "raman_active": true, "kinetic_energy": "O 100%", "motion": "stretches Ge–O"}, {"frequency_cm-1": 602, "symmetry": "B1u (∥ c)", "relative_intensity": 19, "raman_active": false, "kinetic_energy": "O 88%", "motion": "stretches Ge–O"}, {"frequency_cm-1": 630, "symmetry": "Ag", "relative_intensity": null, "raman_active": true, "kinetic_energy": "O 99%", "motion": "stretches Ge–O"}]}}, "structure": {"cell": {"a": 5.988, "b": 5.997, "c": 9.229}, "sites": [["Fe", "4e", 0, 0.25, 0.6431], ["Ge", "4a", 0, 0, 0], ["Ge", "4c", 0.25, 0.25, 0.25], ["O", "8h", 0, 0.0131, 0.7996], ["O", "8i", 0.2192, 0.25, 0.0003]], "relaxed_in": "r²SCAN+U (U = 2.5 eV on Fe)", "starting_structure": "a calculated one from the Open Quantum Materials Database"}, "ground_state": {"method": "r²SCAN+U", "program": "dft", "energy_above_hull_meV_per_atom": 397, "magnetic_order": "antiferromagnetic"}, "notes_on_the_results": {"notes": ["No line or strength counts as a value, since the structure is unstable.", "The Born charges, as means over directions and each element's atoms, are 2.78 for Fe, 3.76 for Ge and −2.58 for O. A line's dipole needn't follow from the mean Born charges, since their principal values run from 1.90 to 5.48 for Ge.", "An imaginary frequency means that in r²SCAN+U the crystal would distort along that vibration. Moving the atoms along the vibration at 221i cm⁻¹ would lower the space group to I2_12_12_1.", "The remaining notes are on the crystal's structure and ground state.", "The crystal's relaxation began in space group I4_1/amd with 14 atoms in the primitive cell, and didn't keep that symmetry.", "Against the structure on which the magnetic orders were first compared, the lowest one's relaxation shifts atoms by up to 0.26 Å."]}, "run_times": {"this_property": ["r²SCAN+U finite-difference Γ-point phonons with their ground state (14 atoms, 128 k-points, spin-polarised): 8.8 min on 16 vCPUs (Intel Xeon).", "r²SCAN+U single point with Berry-phase polarisation, 16 runs (14 atoms, 7×7×7 k-mesh, spin-polarised): 31 s to 1.9 min each on 16 vCPUs, summing to 16 min.", "HSE06 single point (14 atoms, 48 k-points, spin-polarised): 2.4 min on 16 vCPUs (Intel Xeon).", "HSE06 DFPT permittivity and Born charges with their ground state (14 atoms, 48 k-points, further k-points of its own for the field's response, spin-polarised): 5.8 min on 32 vCPUs (Intel Xeon).", "Together these used 10 vCPU-hours."]}}